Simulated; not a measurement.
{"formula": "Mg3Nb2O8", "space_group": "Cmce", "property": "point defect", "of": {"defect": "Li on Mg's site", "site": ["Mg", "8e", 0.25, 0.1305, 0.25]}, "method": {"name": "DD-RSH-CAM supercell at one k-point, with the atoms held where r²SCAN left them after a search in PBEsol, and corrected for its size", "program": "VASP 6.6.1, with our DFT code for the band gap and the permittivities, and pydefect 0.10.1 for the correction", "known_error": "Four deep acceptors' levels were 0.4 to 1.2 eV deeper than measured."}, "notes": ["VASP then ran DD-RSH-CAM on four of the defect's structures and on the perfect cell, with the atoms held. Those are the states that were stable in r²SCAN or might become so, and the hybrid hasn't tested any other charge. The valence-band top is the perfect cell's highest level, moved by r²SCAN's step from its k-point to the true top, and the gap of 7.9 eV is DD-RSH-CAM's by our DFT code. DD-RSH-CAM's share of exact exchange falls from 100% at short range to 29% at long range, which is the inverse of the crystal's electronic permittivity, and is half way between at 0.3 Å. Where a band edge is made of d levels whose shell isn't full, DD-RSH-CAM's gap can be far too wide: by 1 to 3 eV in the monoxides from MnO to NiO (Liu et al., 2020, J. Phys.: Condens. Matter 32, 015502). In our tests it is 0.7 eV too wide in TiO₂, whose shell is empty, and in LiCoO₂, whose cobalt has no moment, it is 6.5 eV where HSE06 gives 4.2.", "This Li has no valence electron left to give once the defect's charge is −1, so at +1 the further holes are on the host's atoms. Only the nearest neighbours are listed, so longer bonds may be left out.", "The remaining notes are on the crystal's structure and ground state.", "In a wide-gap oxide of Ti, V, Nb, Ta, Mo or W, the gap in r²SCAN is typically 0 to 15% below the measured edge of absorption, by our tests."], "caution": "Some of these results are doubtful; see the notes after them.", "values": {"host_band_gap_eV": 7.95, "stable_charges": [1, 0, -1], "further_charges_may_be_stable": true, "transition_levels": [{"charges": "+1/0", "above_valence_band_eV": 1.33, "below_conduction_band_eV": 6.62}, {"charges": "0/-1", "above_valence_band_eV": 2.15, "below_conduction_band_eV": 5.8}]}, "structure": {"cell": {"a": 6.124, "b": 11.861, "c": 8.574}, "sites": [["Mg", "4a", 0, 0, 0], ["Mg", "8e", 0.25, 0.1305, 0.25], ["Nb", "8f", 0, 0.1246, 0.6176], ["O", "8f", 0, 0.0012, 0.2423], ["O", "8f", 0, 0.2434, 0.2322], ["O", "16g", 0.2418, 0.1162, 0.4917]], "relaxed_in": "r²SCAN", "starting_structure": "a guess, made by putting other elements into another crystal's structure, and relaxing or resizing it with learned potentials"}, "ground_state": {"method": "r²SCAN", "program": "our DFT code", "energy_above_hull_meV_per_atom": 46, "magnetic_order": "none"}, "notes_on_the_results": {"notes": ["Charges from +3 to −1 were calculated, in a supercell of 78 atoms whose images lie 10.5 Å apart. There, at one mean-value k-point, away from Γ, VASP relaxed 16 defect structures with PBEsol, and then, with r²SCAN, the best at each charge that the defect held. A relaxation stops, often at its first step in the second functional, once it is predicted to gain under 4 meV more in the first or 8 meV in the second, and that gain is counted. One that runs out of steps may have up to 50 meV left. The size correction (after Kumagai and Oba) uses a static permittivity of 8.1 to 9.1 by axis. Of two sites it is on the one that is lowest at a charge of −1, by 0.03 eV in PBEsol. Its other charges were started only there, and on another site its levels may differ.", "As the Fermi level rises through the gap, the defect's charge goes from +1 to 0, then −1. (+1/0) lies 1.33 eV above the valence-band top and 6.62 eV below the conduction-band bottom. (0/−1) lies 2.15 eV above the valence-band top and 5.80 eV below the conduction-band bottom.", "Counting from the valence-band top, the study from r²SCAN's energies, in HSE06's gap of 6.1 eV, has (0/−1) at 1.18 eV. That puts (0/−1) 4.93 eV below HSE06's conduction-band bottom. That study's energy at a charge of 0 isn't plain r²SCAN's, whose self-interaction tends to spread a carrier. The trapped hole's energy is taken from its orbital, as calculated in the same structure without that carrier.", "At a charge of −1, it has 6 O at 2.04 to 2.31 Å, where Mg had 6 O at 2.04 to 2.17 Å. At a charge of 0, with one unpaired electron and 86% of the atoms' spin on two O, it has 6 O at 1.98 to 2.38 Å, where Mg had 6 O at 2.04 to 2.17 Å. At a charge of +1, it has 6 O at 1.98 to 2.17 Å, where Mg had 6 O at 2.04 to 2.17 Å, and lies 0.4 Å off the site, and 2 O atoms have moved 0.8 Å off their sites, and two O have formed a bond of 1.52 Å.", "At a charge of 0, DD-RSH-CAM leaves a force of 1.7 eV/Å, net of any in the perfect cell, on an atom, so that state might gain up to some tenths of an eV by relaxing. With self-interaction taken out, the study in r²SCAN traps a hole 1.18 eV from the valence-band top, at a charge of 0. Methods can differ by half an eV or more on such a carrier, even on one structure.", "No starting structure put a second hole into the first one's distortion, so a state with two may lie lower than any here, which would deepen its level or add one.", "In the study in r²SCAN, the last hole at a charge of +1 is bound hardly more deeply, if at all, than one that traps itself in the perfect crystal, which gains 0.57 eV with its self-interaction avoided. So it may belong or pass to the host, and that charge may not be stable."]}, "run_times": {"this_property": ["Our DFT code, r²SCAN DFPT permittivity and Born charges with their ground state (26 atoms, 45 k-points, further k-points of its own for the field's response): 17 s on 16 vCPUs (AMD EPYC).", "Our DFT code, RPA@r²SCAN dielectric matrix at one q-point with its ground state (26 atoms, 3 k-points, 1,299 empty bands, 150 eV screening cutoff): 47 s on 16 vCPUs (Intel Xeon).", "Our DFT code, DD-RSH-CAM single point (26 atoms, 3×3×3 k-mesh): 43 s on 16 vCPUs (Intel Xeon).", "Our DFT code, DD-RSH-CAM's screened stand-in single point with band energies (26 atoms, 3×3×3 k-mesh, bands at 4 k-points): 2.8 min on 16 vCPUs (Intel Xeon).", "Our DFT code, r²SCAN single point (26 atoms, 45 k-points): 11 s on 4 vCPUs (Intel Xeon).", "Our DFT code, HSE06 single point with band energies (26 atoms, 3×3×3 k-mesh, bands at 4 k-points): 2.0 min on 16 vCPUs (Intel Xeon).", "Our DFT code, r²SCAN single point with band energies (26 atoms, 90 k-points, bands at 4 k-points): 23 s on 4 vCPUs (Intel Xeon).", "Our DFT code, r²SCAN DFPT Γ-point phonons, permittivity and Born charges with their ground state (26 atoms, 45 k-points, further k-points of its own for the field's response): 55 s on 16 vCPUs (AMD EPYC).", "pydefect, finite-size charge corrections, 26 runs: 2 to 3 s each on 4 vCPUs, summing to 57 s.", "Its runs, timed or not, include those on the perfect crystal, and the semilocal search for the defect's structures."]}}